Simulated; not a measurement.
{"formula": "Ag2GaAl", "space_group": "C2/c", "property": "Bader charges", "method": {"name": "r²SCAN, with Bader's analysis of the density", "program": "our DFT code", "known_error": "In our tests on over 100 crystals, our DFT code's and VASP's mean charges of an element differed by 0.01 e in the median, and by about 0.3 e at most, in perchlorates, where our DFT code's match a calculation with all the electrons."}, "notes": ["A Bader charge is not an oxidation state: in a salt it's usually smaller, and in an alloy it also counts how the atoms share the space.", "Our own script averages the atoms' charges, and gives any maximum of the density on a bond between two like atoms of a non-metal or metalloid to those atoms.", "Electrons between the atoms, as in an electride, count as an atom's unless the density has a maximum there."], "structure": {"cell": {"a": 5.756, "b": 9.53, "c": 5.629, "beta": 120.43}, "sites": [["Ag", "8f", 0.2464, 0.0505, 0.241], ["Ga", "4e", 0, 0.2986, 0.25], ["Al", "4e", 0, 0.7967, 0.25]], "relaxed_in": "r²SCAN", "starting_structure": "a calculated one from the Alexandria database"}, "values": {"mean_charges_e": {"Ag": -0.43, "Ga": -0.05, "Al": 0.91}, "mean_basin_volumes_Å3": {"Ag": 18.8, "Ga": 16.8, "Al": 12.2}}, "ground_state": {"method": "r²SCAN", "program": "our DFT code", "energy_above_hull_meV_per_atom": 38, "magnetic_order": "none"}, "run_times": {"this_property": ["Our DFT code, r²SCAN single point with Bader charges (8 atoms, 9×9×9 k-mesh): 12 s on 16 vCPUs (AMD EPYC)."]}}